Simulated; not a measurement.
{"formula": "CsSeCN", "space_group": "Pnma", "property": "point defect", "of": {"defect": "C vacancy"}, "method": {"name": "DD-RSH-CAM supercell at one k-point, with the atoms held where r²SCAN+rVV10 left them after a search in PBEsol, and corrected for its size", "program": "VASP 6.6.1, with our DFT code for the band gap and the permittivities, and pydefect 0.10.1 for the correction", "known_error": "Seven anion vacancies' levels were 0.2 eV from measured ones on average."}, "notes": ["Charges from +4 to −2 were calculated, in a supercell of 48 atoms whose images lie 10.3 Å apart. There, at one mean-value k-point, away from Γ, VASP relaxed 16 defect structures with PBEsol, and then, with r²SCAN+rVV10, the best at each charge that the defect held. A relaxation stops, often at its first step in the second functional, once it is predicted to gain under 4 meV more in the first or 8 meV in the second, and that gain is counted. One that runs out of steps may have up to 50 meV left. The size correction (after Kumagai and Oba) uses a static permittivity of 4.5 to 5.8 by axis.", "Each charge's spin was chosen at a k-point that splits degenerate levels, and in PBEsol unless another came close there, so a higher one may be the true one. Only the nearest neighbours are listed, so longer bonds may be left out.", "The remaining notes are on the crystal's structure and ground state.", "The gap in r²SCAN+rVV10 is typically 20 to 30% too narrow, by our tests."], "caution": "Some of these results are doubtful; see the notes after them.", "structure": {"cell": {"a": 8.086, "b": 6.3, "c": 8.483}, "sites": [["Cs", "4c", 0.1803, 0.25, 0.1147], ["C", "4c", 0.1828, 0.25, 0.5564], ["N", "4c", 0.2968, 0.25, 0.4703], ["Se", "4c", 0.0156, 0.25, 0.6939]], "relaxed_in": "r²SCAN+rVV10", "starting_structure": "a calculated one from the Open Quantum Materials Database"}, "values": {"host_band_gap_eV": 6.58, "stable_charges": [2, 1, 0, -1, -2], "transition_levels": [{"charges": "+2/+1", "above_valence_band_eV": 0.3, "below_conduction_band_eV": 6.28}, {"charges": "+1/0", "above_valence_band_eV": 1.46, "below_conduction_band_eV": 5.12}, {"charges": "0/-1", "above_valence_band_eV": 4.23, "below_conduction_band_eV": 2.35}, {"charges": "-1/-2", "above_valence_band_eV": 5.01, "below_conduction_band_eV": 1.57}]}, "ground_state": {"method": "r²SCAN+rVV10", "program": "our DFT code", "energy_above_hull_meV_per_atom": 125, "magnetic_order": "none"}, "notes_on_the_results": {"notes": ["VASP then ran DD-RSH-CAM on five of the defect's structures and on the perfect cell, with the atoms held. Those are the states that were stable in r²SCAN or might become so, and the hybrid hasn't tested any other charge. The valence-band top is the perfect cell's highest level, moved by r²SCAN's step from its k-point to the true top, and the gap of 6.6 eV is DD-RSH-CAM's by our DFT code. DD-RSH-CAM's share of exact exchange falls from 100% at short range to 34% at long range, which is the inverse of the crystal's electronic permittivity, and is half way between at 0.4 Å.", "As the Fermi level rises through the gap, the defect's charge goes from +2 to +1, then 0, then −1, then −2. (+2/+1) lies 0.30 eV above the valence-band top and 6.28 eV below the conduction-band bottom. (+1/0) lies 1.46 eV above the valence-band top and 5.12 eV below the conduction-band bottom. (0/−1) lies 4.23 eV above the valence-band top and 2.35 eV below the conduction-band bottom. (−1/−2) lies 5.01 eV above the valence-band top and 1.57 eV below the conduction-band bottom.", "Counting from the valence-band top, the study from r²SCAN+rVV10's energies, in HSE06's gap of 4.9 eV, has (+1/0) at 0.64 eV; (0/−1) at 3.07 eV; (−1/−2) at 3.91 eV. That puts (+1/0) 4.29 eV, (0/−1) 1.86 eV and (−1/−2) 1.02 eV below HSE06's conduction-band bottom.", "At a charge of +2, one Se atom nearby moves 1.8 Å, into the empty site, and then has 1 N at 1.63 Å. At a charge of +1, with one unpaired electron and 82% of the atoms' spin on one N, one Se atom nearby moves 2.1 Å, into the empty site, and then has 1 N at 1.67 Å. At a charge of 0, with two unpaired electrons and 78% of the atoms' spin on one N, its nearest N (at first 1.18 Å away) moves about 0.35 Å inwards, and one N and one Se have formed a bond of 1.75 Å. At a charge of −1, with one unpaired electron and 80% of the atoms' spin on one N, its nearest N (at first 1.18 Å away) moves about 0.15 Å inwards, and 3 atoms have between them formed 2 N–Se bonds of 1.89 Å. At a charge of −2, its nearest N (at first 1.18 Å away) moves about 0.1 Å inwards, and 3 atoms have between them formed 2 N–Se bonds of 1.96 Å.", "At a charge of +2, DD-RSH-CAM leaves a force of 2.2 eV/Å, net of any in the perfect cell, on an atom, so that state might gain up to some tenths of an eV by relaxing.", "In the study in r²SCAN, the last hole at a charge of +2 is bound hardly more deeply, if at all, than one that traps itself in the perfect crystal, which gains 0.38 eV with its self-interaction avoided. So it may belong or pass to the host, and that charge may not be stable. In the study in r²SCAN, the last electron at a charge of −2 is bound hardly more deeply, if at all, than one that traps itself in the perfect crystal, which gains 1.35 eV with its self-interaction avoided. So it may belong or pass to the host, and that charge may not be stable."]}, "run_times": {"this_property": ["Our DFT code, r²SCAN DFPT permittivity and Born charges with their ground state (16 atoms, 24 k-points, further k-points of its own for the field's response): 14 s on 16 vCPUs (AMD EPYC).", "Our DFT code, RPA@r²SCAN dielectric matrix at one q-point with its ground state (16 atoms, 2 k-points, 1,803 empty bands, 150 eV screening cutoff): 48 s on 16 vCPUs (AMD EPYC).", "Our DFT code, DD-RSH-CAM single point (16 atoms, 3×3×3 k-mesh): 1.8 min on 16 vCPUs (Intel Xeon).", "Our DFT code, DD-RSH-CAM's screened stand-in single point with band energies (16 atoms, 3×3×3 k-mesh, bands at 2 k-points): 2.4 min on 16 vCPUs (Intel Xeon).", "Our DFT code, r²SCAN single point, 2 runs (16 atoms): 10 s (24 k-points) and 20 s (96 k-points) on 4 vCPUs (AMD EPYC).", "Our DFT code, r²SCAN single point with band energies (16 atoms, 24 k-points, bands at 58 k-points): 13 s on 16 vCPUs (AMD EPYC).", "Our DFT code, r²SCAN single point with band energies, 3 runs (16 atoms, 24 k-points): from 13 s (bands at 17 k-points) to 22 s (bands at 28 k-points) on 4 vCPUs (AMD EPYC), summing to 49 s.", "Our DFT code, HSE06 single point with band energies (16 atoms, 3×3×3 k-mesh, bands at 2 k-points): 1.8 min on 16 vCPUs (AMD EPYC).", "Our DFT code, r²SCAN single point with band energies (16 atoms, 54 k-points, bands at 4 k-points): 22 s on 4 vCPUs (AMD EPYC).", "Our DFT code, r²SCAN DFPT Γ-point phonons, permittivity and Born charges with their ground state (16 atoms, 24 k-points, further k-points of its own for the field's response): 46 s on 16 vCPUs (AMD EPYC).", "pydefect, finite-size charge corrections, 20 runs: 2 to 3 s each on 4 vCPUs (AMD EPYC), summing to 45 s.", "Its runs, timed or not, include those on the perfect crystal, and the semilocal search for the defect's structures."]}}